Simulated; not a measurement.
{"formula": "SrTiO3", "space_group": "Pm-3m", "property": "point defect", "of": {"defect": "Zr on Sr's site"}, "method": {"name": "r²SCAN supercell at one k-point, searched from several starting structures in PBEsol, corrected for its size, and set against HSE06's band edges, with the energies of the states that are stable or nearly so from a larger supercell of 130 atoms", "program": "VASP 6.6.1, with our DFT code for the band edges and the permittivity, and pydefect 0.10.1 for the correction", "known_error": "Twenty-nine levels of Ti to Cu, nearly all in tetrahedral semiconductors, were 0.2 eV from measured ones on average, but both in gaps of over 3.5 eV were 0.8 too high; formation energies were 0.5 eV off for Schottky and Frenkel pairs, nearly all in halides, and a like calculation of neutral oxygen vacancies was 0.8 eV off; those tests had no larger supercell and no 4d or 5d guest."}, "notes": ["Each charge's spin was chosen at a k-point that splits degenerate levels, and in PBEsol unless another came close there, so a higher one may be the true one. Only the nearest neighbours are listed, so longer bonds may be left out. In such a compound of Ti, HSE06's gap may be too wide as well as too narrow, and the levels' depths err with it. The edges' error also passes into the formation energies of charged states, and of those with a shallow or localised carrier.", "The remaining notes are on the crystal's structure and ground state.", "The gap in r²SCAN is typically 20 to 30% too narrow, by our tests."], "caution": "Some of these results are doubtful; see the notes after them.", "values": {"host_band_gap_eV": 3.34, "stable_charges": [2, 1, 0], "further_charges_may_be_stable": true, "transition_levels": [{"charges": "+2/+1", "above_valence_band_eV": 3.33, "below_conduction_band_eV": 0.0, "kind": "shallow donor"}, {"charges": "+1/0", "above_valence_band_eV": 3.34, "below_conduction_band_eV": 0.0, "kind": "shallow donor"}], "formation_energy_with_fermi_level_at_valence_band_top_eV": {"+2": -5.36, "+1": -2.03, "0": 1.31}, "formation_energy_with_fermi_level_in_mid_gap_eV": -2.02, "growth_for_these_energies": {"favours_the_defect": "most", "chemical_potentials_from_elements_at_0_K_eV": {"Zr": -1.38, "Sr": -1.81}, "in_equilibrium_with": ["solid TiO from the Materials Project", "solid ZrO₂ from the Materials Project"]}}, "structure": {"cell": {"a": 3.907}, "sites": [["Sr", "1a", 0, 0, 0], ["Ti", "1b", 0.5, 0.5, 0.5], ["O", "3c", 0, 0.5, 0.5]], "relaxed_in": "r²SCAN", "starting_structure": "a measured one from the Crystallography Open Database"}, "ground_state": {"method": "r²SCAN", "program": "our DFT code", "energy_above_hull_meV_per_atom": 0, "magnetic_order": "none"}, "notes_on_the_results": {"notes": ["The perfect crystal gains by a distortion that a defect or a carrier set off in another calculation, so it is probably unstable at 0 K, and these numbers are for the undistorted form.", "Charges from +2 to 0 were calculated, in a supercell of 60 atoms whose images lie 9.6 Å apart. There, at one mean-value k-point, away from Γ, VASP relaxed eleven defect structures with PBEsol, and then, with r²SCAN, the best at each charge that the defect held. A relaxation stops, often at its first step in the second functional, once it is predicted to gain under 4 meV more in the first or 8 meV in the second, and that gain is counted. One that runs out of steps may have up to 50 meV left. The size correction (after Kumagai and Oba) uses a static permittivity taken as over 200. In our DFT code's perturbation theory with r²SCAN a polar vibration is imaginary, at 87i cm⁻¹, so the crystal has no static permittivity of its own, and that vibration is taken as real and very soft.", "Aligned by the mean electrostatic potential, HSE06's valence-band top lies 0.70 eV below r²SCAN's, and its conduction-band bottom 0.40 eV above r²SCAN's, whose gap is 2.24 eV with the supercell's settings. Unless it is said below, a deep level stays put while those edges move, so its depth changes by that edge's shift.", "With r²SCAN, VASP also relaxed the states that are stable or nearly so in a larger supercell, of 130 atoms whose images lie 12.4 Å apart, and corrected them likewise. That changed their energies by −0.05 eV at +2. The results include those changes, while the structures and any other state's energy are the first cell's. Counting from the valence-band top, the first cell alone gave (+2/+1) shallow, under 0.01 eV from the conduction-band bottom by a hydrogen-like model; (+1/0) shallow, under 0.01 eV from the conduction-band bottom by a hydrogen-like model.", "The level (+2/+1) is shallow: no deeper state of its electron was found by a search that began in PBEsol, and a hydrogen-like model with a calculated band mass of 0.9 free-electron masses binds it by under 0.01 eV. The level (+1/0) is shallow: no deeper state of its electron was found by a search that began in PBEsol, and a hydrogen-like model with a calculated band mass of 0.9 free-electron masses binds it by under 0.01 eV.", "At a charge of +2, it has 6 O at 2.08 to 2.24 Å, where Sr had 12 O at 2.76 Å (of which 6 O are now 3.20 to 3.43 Å away), and lies 0.7 Å off the site.", "Where Zr has a partly filled d or f shell, its levels are less sure, since r²SCAN misplaces such a shell. No run was made at a negative charge, since the search stops where PBEsol shows no level of the defect's own for more electrons, so such a state isn't ruled out.", "O₂ is taken as no richer than at 1000 K and 1 bar, and all else is at 0 K. With the Fermi level less than 2.68 eV above the valence-band top its energy is below zero, so it would form until it had pushed the Fermi level back.", "The functionals r²SCAN, HSE06 and DD-RSH-CAM agree that this defect can turn positive (a donor level), and that it is stable at a charge of +2, +1 and 0. A level counts here however deep it is, and needn't dope the crystal. Further charges may be stable in each. Of the levels that can be compared, (+2/+1) differs most: r²SCAN, HSE06 and DD-RSH-CAM put it 100%, 100% and 88% of the way up their gaps, and differ by 12% of the gap. In r²SCAN and HSE06 it is taken as shallow, with a hydrogen-like model's depth. Levels that aren't settled in DD-RSH-CAM are left out of this comparison, and the functionals may differ more on those. These results aren't independent: each hybrid starts from r²SCAN's structures and spins and tries no other charge, and r²SCAN takes HSE06's band edges.", "Across a series of dopants on Sr's site in this crystal, r²SCAN, HSE06 and DD-RSH-CAM mostly agree on the trend of the levels that all three give as values. Among 10 dopants, 25 pairs of those levels have the same charges and lie at least 5% of the gap apart in some functional, and all three put 23 of these pairs in the same order. That leaves out any level that one of them doesn't settle, on which they may agree less. On whether a dopant can turn positive, negative, both or neither anywhere in the gap, they agree for 6 of the 7 whose stable charges all three give."]}, "run_times": {"this_property": ["Our DFT code, r²SCAN single point (5 atoms, 128 k-points): 6 s on 4 vCPUs (Intel Xeon Platinum 8259CL).", "Our DFT code, HSE06 single point (5 atoms, 128 k-points): 5 s on 16 vCPUs (AMD EPYC).", "Our DFT code, r²SCAN single point with band energies (5 atoms, 500 k-points, bands at 4 k-points): 4 s on 4 vCPUs (AMD EPYC).", "Our DFT code, r²SCAN DFPT Γ-point phonons, permittivity and Born charges with their ground state (5 atoms, 256 k-points, further k-points of its own for the field's response): 16 s on 4 vCPUs (Intel Xeon 6975P-C).", "pydefect, finite-size charge corrections, 14 runs: 2 to 3 s each on 4 vCPUs, summing to 36 s.", "Its runs, timed or not, include those on the perfect crystal, and any on an element, but not those behind its hull of competing phases."]}}